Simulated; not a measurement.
{"material": "amorphous Ge₂₇Se₇₃", "family": "infrared chalcogenide glasses", "design": {"base": "Se", "second": "Ge", "second_percent": 27, "third": null, "third_percent": 0, "fourth": null, "fourth_percent": 0}, "nominal_atomic_percent": {"Ge": 27.0, "Se": 73.0}, "method": "One cell of this glass, which learned potentials quenched from the melt and DFT then relaxed. One cell's values scatter about the glass's. The melts were cooled under a load, which was chosen to bring six trial glasses near their measured densities. So fast a quench leaves more disorder than a real glass has, and the composition may really crystallise or unmix. VASP then calculated the cells in r²SCAN+rVV10 at one k-point, without spin. A cell counts as relaxed if no force is over 0.15 eV/Å. A learned potential proposes how the ions follow a strain or a field, and directions in which it slides are pinned. That can leave one cell's modulus a fifth too high. The moduli are Voigt's averages, an upper bound. Neighbours are counted within 0.4 Å of the sum of their covalent radii but not across four-membered rings, and their means are over the atoms. The mean bond length averages each kind of bond's median. The formation energy is from the elements' crystals and molecules, whose runs had their own cutoff and k-meshes, with no correction. The electrons' responses are plain r²SCAN's. The spectrum is of independent electrons on a finer mesh, with the empty bands raised by HSE06's shift. Tauc's line is fitted where α is 100,000 to 400,000 per cm. The index is at 1550 nm, from that spectrum alone. The index leaves out the defects' absorption, below the Tauc gap or under 0.25 eV in r²SCAN. A nearly gapless cell's index can be a fifth from the others'.", "check_against_measurements": {"summary": "Against measurements on chalcogenide films and glasses, this method's mean error, and its root-mean-square error in a change, were: density 3% low and 4% (32 cases, and 1 with no value); Young's modulus 14% low and 20% (32 cases); index 7% high and 11% (18 cases); dielectric constant κ 4% high and 24% (8 cases, and 2 with no value); Tauc gap 22% low and 29% (27 cases). Over amorphous materials of all sorts, they were 1% high and 2% for 50 bond lengths, and 1% high and 13% for 53 coordination numbers. Between like materials the Tauc gap did no better than predicting no change. There were too few cases to judge dielectric constant κ. No formation energy or thermal conductivity was compared.", "properties": {"density": {"bar": "met", "least_change_taken_as_resolved": "10%"}, "Young's modulus": {"bar": "missed, with an error in a change of 20%, against a bar of 13% and 44% for predicting no change", "least_change_taken_as_resolved": "22%"}, "refractive index": {"bar": "missed, with an error in a change of 11%, against a bar of 3.5% and 22% for predicting no change", "least_change_taken_as_resolved": "13%"}, "mean bond length": {"bar": "missed, with an error in a change of 2.7% among films, against a bar of 2% and 22% for predicting no change", "least_change_taken_as_resolved": "4%"}, "mean coordination number": {"bar": "missed, with an error in a change of 13% (15% among films), against a bar of 10% and 69% for predicting no change", "least_change_taken_as_resolved": "17%"}}, "failed": {"Tauc gap, between like materials": "an error in a change of 29%, against a bar of 9% and 24% for predicting no change"}}, "atoms_in_the_cell": {"Ge": 27, "Se": 73}, "density_g_per_cm3": 4.101, "youngs_modulus_gpa": 15.429, "mean_coordination": 2.54, "mean_bond_length_angstrom": 2.375, "formation_energy_ev_per_atom": -0.175, "static_dielectric_constant": 7.357, "refractive_index": 2.38, "tauc_gap_ev": 2.021, "bulk_modulus_gpa": 11.301, "shear_modulus_gpa": 6.063, "electronic_dielectric_constant": 5.654, "hse06_gap_between_levels_at_gamma_ev": 2.146, "failures": [], "structure_from_the_learned_potential": {"cubic_cell_side_angstrom": 14.575, "positions_angstrom": {"Ge": [[0.418, 5.582, 13.376], [4.355, 1.227, 14.53], [12.633, 3.046, 12.113], [9.673, 14.096, 8.824], [8.559, 4.107, 5.138], [11.9, 0.99, 10.111], [3.047, 4.133, 6.528], [7.794, 12.945, 2.987], [13.87, 11.129, 1.368], [6.607, 0.564, 10.57], [1.716, 7.78, 10.949], [9.879, 5.004, 13.554], [0.848, 4.663, 4.046], [1.764, 13.006, 14.537], [2.347, 10.137, 5.178], [13.467, 9.238, 3.628], [10.278, 12.503, 5.627], [10.038, 4.097, 1.868], [7.702, 10.097, 0.506], [9.765, 8.153, 9.794], [10.121, 1.114, 3.933], [10.939, 8.824, 6.485], [2.994, 0.645, 11.046], [8.539, 6.346, 7.175], [8.872, 10.231, 11.871], [4.558, 1.102, 7.716], [4.738, 12.633, 5.323]], "Se": [[4.779, 13.683, 11.034], [11.076, 5.95, 0.815], [6.751, 5.095, 6.295], [1.039, 2.307, 3.719], [10.049, 10.497, 0.345], [2.744, 12.249, 4.122], [6.893, 2.252, 12.195], [0.918, 7.276, 8.76], [1.737, 12.213, 12.286], [6.657, 1.806, 8.572], [9.165, 11.262, 3.958], [11.555, 2.874, 3.22], [2.193, 5.571, 11.789], [3.032, 5.487, 4.587], [12.936, 12.718, 14.457], [3.049, 2.209, 12.823], [8.698, 10.267, 9.517], [6.775, 9.833, 12.889], [9.389, 2.903, 14.51], [1.457, 6.367, 0.801], [0.789, 3.369, 7.021], [13.009, 8.939, 1.303], [5.058, 8.04, 1.657], [1.845, 10.723, 7.452], [1.767, 2.589, 1.53], [8.451, 1.785, 5.464], [7.962, 6.279, 13.016], [10.37, 5.094, 6.321], [2.83, 2.0, 9.105], [10.107, 1.839, 8.807], [8.3, 6.31, 9.526], [8.084, 4.807, 2.957], [11.897, 13.339, 9.291], [5.744, 10.577, 6.022], [14.062, 3.465, 13.921], [3.919, 5.093, 8.533], [0.954, 13.999, 11.019], [4.123, 2.924, 1.612], [4.311, 2.269, 5.696], [9.795, 12.025, 13.14], [6.622, 0.791, 13.993], [1.089, 8.449, 4.111], [4.425, 13.322, 7.596], [8.491, 13.162, 7.015], [3.565, 9.261, 10.948], [8.589, 8.577, 6.297], [6.134, 14.181, 4.195], [4.453, 9.01, 4.86], [10.353, 8.357, 12.078], [4.744, 7.301, 7.986], [3.707, 13.791, 1.005], [8.32, 13.492, 10.692], [14.107, 5.058, 5.966], [0.077, 9.353, 8.09], [11.709, 7.753, 8.47], [5.282, 7.832, 10.168], [9.169, 0.068, 2.018], [11.878, 7.745, 4.587], [4.743, 6.831, 14.162], [1.615, 10.877, 0.957], [0.204, 8.871, 12.416], [14.312, 5.872, 2.337], [11.699, 14.315, 5.056], [14.487, 14.353, 0.574], [13.438, 11.592, 3.684], [11.762, 11.039, 6.773], [13.701, 2.534, 10.036], [6.231, 5.099, 14.247], [11.114, 4.783, 11.536], [13.336, 7.023, 12.439], [11.5, 1.0, 12.448], [7.364, 8.185, 1.885], [6.49, 11.975, 1.29]]}}, "structure_relaxed_by_dft": {"cubic_cell_side_angstrom": 14.625, "positions_angstrom": {"Ge": [[0.433, 5.621, 13.457], [4.367, 1.221, 14.581], [12.682, 3.091, 12.173], [9.691, 14.163, 8.829], [8.577, 4.126, 5.178], [11.937, 1.003, 10.158], [3.053, 4.136, 6.523], [7.77, 13.001, 3.01], [13.935, 11.131, 1.358], [6.628, 0.574, 10.593], [1.707, 7.743, 10.966], [9.892, 5.006, 13.58], [0.872, 4.66, 4.034], [1.799, 13.026, 0.002], [2.391, 10.168, 5.227], [13.531, 9.268, 3.654], [10.282, 12.544, 5.634], [10.003, 4.091, 1.872], [7.741, 10.175, 0.506], [9.798, 8.233, 9.841], [10.102, 1.123, 3.984], [10.973, 8.883, 6.506], [3.022, 0.624, 11.073], [8.588, 6.413, 7.2], [8.872, 10.314, 11.916], [4.581, 1.111, 7.755], [4.755, 12.683, 5.366]], "Se": [[4.817, 13.718, 11.046], [11.051, 5.951, 0.832], [6.79, 5.123, 6.372], [1.067, 2.305, 3.677], [10.095, 10.592, 0.327], [2.754, 12.304, 4.184], [6.881, 2.248, 12.232], [0.903, 7.237, 8.778], [1.868, 12.244, 12.368], [6.673, 1.845, 8.606], [9.124, 11.301, 3.985], [11.531, 2.88, 3.235], [2.193, 5.565, 11.847], [3.073, 5.472, 4.563], [13.022, 12.703, 14.453], [3.078, 2.189, 12.853], [8.689, 10.324, 9.546], [6.78, 9.896, 12.953], [9.355, 2.914, 14.551], [1.499, 6.416, 0.813], [0.804, 3.333, 6.973], [13.105, 8.92, 1.324], [5.138, 7.983, 1.67], [1.987, 10.655, 7.537], [1.796, 2.684, 1.489], [8.483, 1.81, 5.568], [7.966, 6.267, 13.019], [10.405, 5.157, 6.305], [2.829, 1.978, 9.124], [10.15, 1.857, 8.834], [8.372, 6.35, 9.555], [8.033, 4.753, 2.982], [11.906, 13.396, 9.312], [5.707, 10.619, 6.131], [14.107, 3.494, 13.991], [3.926, 5.098, 8.522], [0.997, 14.013, 11.128], [4.161, 2.976, 1.567], [4.339, 2.268, 5.725], [9.8, 12.119, 13.173], [6.633, 0.764, 14.016], [1.099, 8.479, 4.204], [4.509, 13.372, 7.64], [8.499, 13.198, 7.038], [3.541, 9.247, 10.942], [8.62, 8.656, 6.317], [6.132, 14.25, 4.211], [4.508, 9.083, 4.838], [10.359, 8.44, 12.139], [4.701, 7.328, 7.926], [3.664, 13.913, 1.119], [8.359, 13.565, 10.72], [14.204, 5.083, 5.973], [0.141, 9.354, 8.119], [11.74, 7.831, 8.502], [5.282, 7.865, 10.1], [9.141, 0.09, 2.062], [11.959, 7.775, 4.642], [4.81, 6.821, 14.222], [1.651, 10.901, 1.025], [0.215, 8.889, 12.42], [14.388, 5.871, 2.322], [11.699, 14.358, 5.064], [14.541, 14.363, 0.528], [13.449, 11.628, 3.663], [11.788, 11.1, 6.783], [13.727, 2.579, 10.078], [6.279, 5.045, 14.271], [11.122, 4.788, 11.563], [13.383, 7.051, 12.549], [11.57, 1.022, 12.509], [7.44, 8.241, 1.865], [6.507, 12.052, 1.272]]}}, "run_times": ["melt and quench on a learned NEP in LAMMPS, and an anneal on PET-MAD-S 1.6, 6 runs (100 atoms): 756 to 810 s each on 4 vCPUs (AMD EPYC, Intel Xeon).", "r²SCAN+rVV10 relaxation in VASP, 6 runs (100 atoms): 324 to 1,187 s each on 16 vCPUs (AMD EPYC, Intel Xeon).", "r²SCAN response to a field in VASP, 4 runs (100 atoms): 1,143 to 2,182 s each on 16 vCPUs (AMD EPYC, Intel Xeon).", "r²SCAN+rVV10 force constants in VASP, 4 runs (100 atoms): 451 to 739 s each on 16 vCPUs (AMD EPYC, Intel Xeon).", "r²SCAN+rVV10 elastic constants in VASP, 6 runs (100 atoms): 774 to 1,617 s each on 16 vCPUs (AMD EPYC, Intel Xeon).", "HSE06 levels in VASP, 4 runs (100 atoms): 149 to 304 s each on 16 vCPUs (AMD EPYC, Intel Xeon).", "r²SCAN optical spectrum in VASP, 4 runs (100 atoms): 479 to 614 s each on 16 vCPUs (AMD EPYC, Intel Xeon)."]}